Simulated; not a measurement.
{"formula": "Bi2O2(SeO3)", "space_group": "Aem2", "property": "vacancy", "of": {"defect": "Se vacancy", "charge": 0}, "method": {"name": "r²SCAN+rVV10 supercell, relaxed in a fixed cell", "program": "dft", "known_error": "In 25 pure metals the vacancy's energy was 0.3 eV from the measured one on average and up to 1.1 eV off, and five vacancies other than O's in compounds with a gap were 0.2 to 1.1 eV too low; no alloy or metallic compound was checked, and of magnetic compounds only two oxides, whose O vacancies were 0.3 and 0.9 eV too high."}, "notes": ["It is in a supercell of 96 atoms that repeats every 11.3 Å.", "In the compound the chemical potential of Se is at most its element's, and wherever it is lower, the vacancy costs less by as much.", "Only the neutral defect was calculated, though in a crystal with a gap a charged one may cost less.", "The values leave out spin–orbit coupling.", "The remaining notes are on the crystal's structure and ground state.", "Without spin–orbit coupling, a wide gap in r²SCAN+rVV10 of an oxide of Bi is typically within about 10% of the measured edge of absorption.", "With spin–orbit coupling a gap in r²SCAN+rVV10 is usually too narrow, so it needn't be nearer the real one than the gap without."], "caution": "Some of these results are doubtful; see the notes after them.", "values": {"formation_energy_with_its_atom_put_in_its_element_eV": 4.95, "element_as": "trigonal Se (space group P3_121)", "change_of_net_moment_muB": 0.0}, "structure": {"cell": {"a": 11.324, "b": 16.244, "c": 5.475}, "sites": [["Bi", "4c", 0.1193, 0.25, 0], ["Bi", "4c", 0.379, 0.25, 0.4682], ["Bi", "8d", 0.1113, 0.0851, 0.4653], ["Se", "8d", 0.3599, 0.0852, 0.9533], ["O", "4a", 0, 0, 0.2499], ["O", "4c", 0.2045, 0.25, 0.3635], ["O", "8d", 0.0109, 0.1625, 0.1958], ["O", "8d", 0.2301, 0.0548, 0.0796], ["O", "8d", 0.3029, 0.1565, 0.7525], ["O", "8d", 0.4221, 0.1452, 0.1732]], "relaxed_in": "r²SCAN+rVV10", "starting_structure": "a measured one from the Crystallography Open Database"}, "ground_state": {"method": "r²SCAN+rVV10", "program": "dft", "energy_above_hull_meV_per_atom": 0, "magnetic_order": "none"}, "notes_on_the_results": {"notes": ["With no atom moved, it would take 10.57 eV in a run without spin, and perhaps far less with spin.", "Relaxing moves the nearest atoms: 3 O by between 0.75 Å inwards and 0.15 Å outwards. That counts only the distance from the site, and the whole move is up to 1.35 Å. The distances that shorten by 0.4 Å or more, to under 3.6 Å, are 1 O–O from 2.68 to 1.42 Å, 1 O–O from 2.57 to 1.46 Å, 1 Bi–O from 3.44 to 2.39 Å, 1 Bi–O from 3.66 to 3.15 Å, 1 Bi–O from 4.29 to 3.18 Å, 1 Bi–O from 3.99 to 3.45 Å and 3 more, which may include new bonds.", "The crystal's gap in r²SCAN+rVV10 is 3.32 eV, and the vacancy leaves 2.0 electrons in it, about 0.9 eV above the valence band.", "A learned potential (PET-OMat) gave DFT its first guess. It also pushed the atoms around this vacancy to look for other minima, and the lowest that it reached in that way led DFT to a higher form. Three further starting structures for DFT had a new bond between two of the vacancy's anions. One of those gave the lowest form. Also relaxed: the same site from a pushed guess, 0.02 eV higher (its largest move is O's 1.54 Å, its shortest new contact is O–O at 1.42 Å and its highest filled level lies about 0.9 eV above the valence band); the same site from a starting structure with bonded anions, 0.09 eV higher (its largest move is O's 1.88 Å, its shortest new contact is O–O at 1.42 Å and its highest filled level lies about 1.0 eV above the valence band); the same site from the undistorted crystal, 2.04 eV higher (its largest move is O's 1.48 Å and its shortest new contact is Bi–O at 1.96 Å).", "The remaining notes are on the crystal's structure and ground state.", "The ground state's band edges weren't searched for again with spin–orbit coupling, so its gap with that may be too wide."]}, "run_times": {"this_property": ["The learned potential PET-OMat, relaxations of a supercell with a vacancy (95 atoms, 1 defect position): 5.9 min on 16 vCPUs (AMD EPYC).", "r²SCAN+rVV10 relaxation in a fixed cell, 6 runs (4 k-points): from 52 s (96 atoms, 7 steps) to 3.3 min (95 atoms, 30 steps) on 16 vCPUs (AMD EPYC), summing to 12 min.", "r²SCAN+rVV10 single point, 14 runs (95 atoms): from 30 s (4 k-points) to 98 s (16 k-points) on 16 vCPUs (AMD EPYC), summing to 14 min.", "r²SCAN+rVV10 single point (32 atoms, 48 k-points): 58 s on 4 vCPUs (Intel Xeon 6975P-C).", "Together these used 8.7 vCPU-hours.", "Its runs, timed or not, include those on the perfect crystal, but not any shared ones behind its element's energy."]}}